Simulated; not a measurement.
{"formula": "Pt2Ge", "space_group": "P-62m", "property": "phonon-limited electrical resistivity", "method": {"name": "An attempt at harmonic phonons and their coupling to the electrons by linear response in r²SCAN, without spin–orbit coupling", "program": "dft", "known_error": "In our tests, several metals that have been made had an imaginary phonon in PBEsol, and of the 48 that didn't, three had one in r²SCAN."}, "notes": ["The remaining notes are on the crystal's structure and ground state.", "A real form can lie above another if it is made at high pressure or temperature. DFT can also misrank two forms, as r²SCAN puts rutile above anatase, and hcp Co above bcc."], "structure": {"cell": {"a": 6.724, "c": 3.558}, "sites": [["Pt", "3f", 0.3782, 0, 0], ["Pt", "3g", 0.7171, 0, 0.5], ["Ge", "1a", 0, 0, 0], ["Ge", "2d", "1/3", "2/3", 0.5]], "relaxed_in": "r²SCAN", "starting_structure": "a calculated one from the Materials Project"}, "values": {"resistivity_300K_microohm_cm": null}, "ground_state": {"method": "r²SCAN", "program": "dft", "energy_above_hull_meV_per_atom": 69, "magnetic_order": "none"}, "notes_on_the_results": {"notes": ["No value is given. In r²SCAN it has an imaginary harmonic phonon, of 2.9i meV at Γ. The crystal may distort, or be held by its atoms' own motion, or the functional may be wrong. A mode this small can also come from too few k-points. In that phonon, Ge has 95% of the atoms' mean square displacement. That displacement is 100% along c. Of the mean square motion between Ge and its nearest neighbours (Pt), nearly all is across the bonds. The run stops at the first phonon past about 2.5i meV, so any that it hadn't reached may be more strongly imaginary. Spin–orbit coupling is left out, which may matter with Pt.", "The remaining notes are on the crystal's structure and ground state.", "The crystal lies 69 meV per atom above another structure of this formula, one built by analogy with a form of Pt₂Si, in space group I4/mmm."]}, "run_times": {"this_property": ["r²SCAN single point, 2 runs (9 atoms): 10 s (112 k-points) and 33 s (896 k-points) on 4 vCPUs (AMD EPYC).", "r²SCAN relaxation (9 atoms, 396 k-points, 2 steps): 22 s on 4 vCPUs (AMD EPYC).", "r²SCAN DFPT electron–phonon coupling with its ground state, Boltzmann resistivity and Eliashberg equations, stopped early after an imaginary phonon (9 atoms, 128 k-points, 16-point q-mesh): 3.0 min on 60 vCPUs (Intel Xeon).", "Together these used 3.0 vCPU-hours."]}}